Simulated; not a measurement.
{"formula": "Co3Sn2S2", "space_group": "R-3m", "property": "sound speeds, the Debye temperature, and rough estimates of the thermal conductivity", "method": {"name": "Christoffel's equation for sound, starting from the crystal as relaxed in revPBE", "program": "dft", "run_in": "revPBE", "by_quantity": ["Debye temperature, longitudinal speed of sound, transverse speed of sound: revPBE, from the elastic constants"], "in_general": "The elastic constants, from strained cells in the ground state's own method, give the speeds and the Debye temperature. Cahill's model gives the conductivity of a glass, and Slack's formula a rough one for the crystal, with no scattering calculated and the anharmonicity guessed from Poisson's ratio. In our test on 51 measured crystals, with r²SCAN's elastic constants, Slack's was typically off by a factor of 2.6, either way. The ground state's own program gives the stresses. Our own scripts fit the elastic constants to them, and apply the published formulas.", "caveats": ["The ground state's runs didn't search the filling of the open d or f shell, so a state of lower energy, perhaps with a gap, may have been missed."]}, "structure": {"cell": {"a": 5.429, "c": 13.254}, "sites": [["Co", "9d", 0.5, 0, 0.5], ["Sn", "3a", 0, 0, 0], ["Sn", "3b", 0, 0, 0.5], ["S", "6c", 0, 0, 0.2798]], "relaxed_in": "revPBE", "starting_structure": "a measured one from the Crystallography Open Database"}, "values": {"longitudinal_sound_speed_of_a_polycrystal_in_km/s": 4.84, "shear_sound_speed_of_a_polycrystal_in_km/s": 2.75, "Debye_mean_of_the_sound_speeds_in_km/s": 3.05, "highest_sound_speed_in_any_direction_in_km/s": 5.08, "lowest_sound_speed_in_any_direction_in_km/s": 2.43, "acoustic_impedance_of_a_polycrystal_in_MRayl": 34.1, "Debye_temperature_from_the_elastic_constants_in_K": 359, "least_lattice_thermal_conductivity_at_300_K_by_Cahill's_model_in_W/(m_K)": 0.82, "lattice_thermal_conductivity_at_300_K_by_Slack's_formula_in_W/(m_K)": null}, "notes_on_the_results": {"notes": ["Sound, from the elastic constants by the DFT code's revPBE: in a polycrystal 4.84 km/s lengthwise and 2.75 in shear, from a bulk modulus of 94.1 GPa, a shear modulus of 53.2 GPa and a density of 7.04 g/cm³. Its acoustic impedance is 34.1 MRayl.", "The three waves' speeds in km/s are 4.75, 2.98 and 2.43 along a; 5.08, 2.88 and 2.88 along c. Over all directions they range from 2.43 to 5.08.", "Debye temperature: 359 K, from a mean speed of 3.05 km/s, which is over the single crystal's directions and weights the slowest waves most.", "Cahill's model gives 0.82 W/(m K) at 300 K for the conductivity that its lattice would have as a glass, which is roughly the least that it could have.", "In revPBE it is a metal, whose electrons carry and scatter heat, so Slack's estimate is left out."]}, "run_times": {"this_calculation": ["revPBE relaxation in a fixed cell for the elastic constants, 5 runs (7 atoms, 13×13×13 k-mesh, spin-polarised): from 19 s (2 steps) to 4.5 min (4 steps) on 16 vCPUs, summing to 17 min."]}}